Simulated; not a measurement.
{"formula": "Y3Ru", "space_group": "Pnma", "property": "surface energy and work function", "of": {"face": "(0 0 1)", "termination": "2 Y, with Y at 0.24 Å beneath it as cut"}, "method": {"name": "r²SCAN on a slab", "program": "dft", "known_error": "In our r²SCAN tests, work functions were 0.2 eV too low on average and up to 0.7 (37 faces of 16 crystals), and five elements' mean surface energies within 21% of measurement; compounds' are untested."}, "notes": ["The surface stress is rough: in our test on one face of a metal, it went from 0.8 to 1.9 N/m with the mesh and the thickness.", "The cut breaks 17.8 Y–Y (3.53 to 3.58 Å) and 8.9 Y–Ru (2.81 to 2.97 Å) bonds per nm², for the two new faces together.", "The slab is bare and stoichiometric. A learned potential (PET-OMat) chose its cut and starting positions, from which r²SCAN relaxed it. A reconstruction may have been missed, and no other thickness was tried."], "values": {"surface_energy_J_per_m2": 1.3, "work_function_eV": 2.87, "tensile_surface_stress_averaged_over_directions_N_per_m": 1.3, "outer_atoms_move_out_from_slab_middle_A": {"Y": -0.04}}, "structure": {"cell": {"a": 7.318, "b": 9.211, "c": 6.375}, "sites": [["Y", "4c", 0.0459, 0.25, 0.1329], ["Y", "8d", 0.1748, 0.0657, 0.6707], ["Ru", "4c", 0.386, 0.25, 0.9667]], "relaxed_in": "r²SCAN", "starting_structure": "a calculated one from the Materials Project", "slab": {"atoms": 32, "thickness_A": 12.7, "surface_cell": {"a": 7.32, "b": 9.21, "gamma": 90.0}}}, "ground_state": {"method": "r²SCAN", "program": "dft", "energy_above_hull_meV_per_atom": 0, "magnetic_order": "none"}, "notes_on_the_results": {"notes": ["Another cut of this face gives 1.27 J/m²."]}, "run_times": {"this_property": ["The learned potential PET-OMat, first guess at the structure, which DFT may not use (16 atoms): 7 s on 4 vCPUs (AMD EPYC).", "The learned potential PET-OMat, screening and relaxations of candidate slabs, 3 runs (at most 112 atoms): from 71 s (1 face) to 4.9 min (14 faces) on 16 vCPUs (AMD EPYC), summing to 8.0 min.", "r²SCAN relaxation in a fixed cell, 4 runs (cell with vacuum): from 39 s (32 atoms, 20 k-points, 5 steps) to 6.5 min (64 atoms, 12 k-points, 11 steps) on 16 vCPUs (AMD EPYC), summing to 8.7 min.", "r²SCAN single point, 7 runs: from 26 s (16 atoms, 528 k-points) to 2.9 min (64 atoms, 30 k-points, cell with vacuum) on 16 vCPUs (AMD EPYC), summing to 7.2 min.", "Together these used 6.4 vCPU-hours.", "These runs were for 4 cuts of its faces together."]}}